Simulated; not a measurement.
{"formula": "CaCr2Al20", "space_group": "Fd-3m", "property": "surface energy and work function", "of": {"face": "(1 1 0)", "terminations": ["5 Al, with 2 Al at 0.99 Å beneath it as cut", "CaCrAl5, with 5 Al at 1.37 Å beneath it as cut"]}, "method": {"name": "r²SCAN on a slab", "program": "dft", "known_error": "In our r²SCAN tests on four faces of Fe and Ni, work functions were 0.25 to 1.0 eV too low, and Fe's mean surface energy matched measurement; other magnets' are untested."}, "notes": ["The slab was started in the crystal's magnetic order, and no other was tried at the face.", "The surface stress is rough: in our test on one face of a metal, it went from 0.8 to 1.9 N/m with the mesh and the thickness.", "The moments are sizes, for each element's outermost atoms, however deep those lie. Each is within a sphere whose radius is about 0.4 of its atom's shortest bond, so a change in that bond at the face changes the value by that alone.", "The slab's two sides differ, so its energy and stress are their means, and any pair of numbers is in the order of the terminations.", "The slab is bare and stoichiometric. A learned potential (PET-OMat) chose its cut and starting positions, from which r²SCAN relaxed it, with its middle held. A reconstruction may have been missed, and no other thickness was tried.", "The remaining notes are on the crystal's structure and ground state.", "r²SCAN puts the magnetic metals Cr, Fe and Co too low in energy beside many of their compounds, so one that has been made can seem unstable, most of all where that element is among its competing phases.", "r²SCAN can give a metal moments that are too large, or that the real one lacks, and can choose the wrong order."], "values": {"mean_surface_energy_J_per_m2": 1.16, "work_function_eV": [4.24, 3.98], "mean_tensile_surface_stress_averaged_over_directions_N_per_m": 1.5, "outer_atoms_move_out_from_slab_middle_A": [{"Al": {"least": -0.08, "greatest": 0.08}}, {"Ca": 0.03, "Cr": -0.18, "Al": {"least": -0.42, "greatest": 0.34}}], "moment_within_spheres_of_topmost_atoms_μB": [{"Cr": 2.2}, {"Cr": 2.54}], "their_moment_within_spheres_in_the_crystal_μB": [{"Cr": 1.71}, {"Cr": 1.71}]}, "structure": {"origin_choice": 2, "cell": {"a": 14.382}, "sites": [["Ca", "8a", 0.125, 0.125, 0.125], ["Cr", "16d", 0.5, 0.5, 0.5], ["Al", "16c", 0, 0, 0], ["Al", "48f", 0.4884, 0.125, 0.125], ["Al", "96g", 0.0584, 0.0584, 0.3262]], "relaxed_in": "r²SCAN", "starting_structure": "a calculated one from the Materials Project", "slab": {"atoms": 138, "thickness_A": 15.3, "surface_cell": {"a": 10.17, "b": 14.38, "gamma": 90.0}}}, "ground_state": {"method": "r²SCAN", "program": "dft", "energy_above_hull_meV_per_atom": 6, "magnetic_order": "ferromagnetic"}, "notes_on_the_results": {"notes": ["The cut breaks 38.3 Al–Al (2.70 to 3.08 Å), 8.2 Ca–Al (3.11 to 3.20 Å) and 6.8 Cr–Al (2.55 to 2.77 Å) bonds per nm², for the two new faces together.", "Another cut of this face gives 1.13 J/m², as the mean of its two sides.", "Another cut of this face gives 1.16 J/m²."]}, "run_times": {"this_property": ["The learned potential PET-OMat, first guess at the structure, which DFT may not use (46 atoms): 10 s on 4 vCPUs (AMD EPYC).", "The learned potential PET-OMat, screening and relaxations of candidate slabs, 5 runs: from 8 s (at most 96 atoms) to 3.4 min (at most 200 atoms, 5 faces) on 16 vCPUs, summing to 8.2 min.", "r²SCAN relaxation in a fixed cell, 7 runs (spin-polarised, cell with vacuum): from 1.7 min (92 atoms, 16 k-points, 4 steps) to 9.0 min (138 atoms, 12 k-points, 5 steps) on 16 vCPUs (AMD EPYC), summing to 28 min.", "r²SCAN single point, 9 runs (spin-polarised): from 2.2 min (92 atoms, 36 k-points, cell with vacuum) to 11 min (138 atoms, 24 k-points, cell with vacuum) on 16 vCPUs (AMD EPYC), summing to 38 min.", "r²SCAN single point (138 atoms, 24 k-points, spin-polarised, cell with vacuum): 5.8 min on 32 vCPUs (AMD EPYC).", "Together these used 23 vCPU-hours.", "These runs were for 7 cuts of its faces together."]}}